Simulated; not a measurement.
{"formula": "Ba2CeSnS6", "space_group": "P2_1/c", "property": "Bader charges", "method": {"name": "r²SCAN+rVV10, with Bader's analysis of the density", "program": "our DFT code", "known_error": "In our tests on over 100 crystals, our DFT code's and VASP's mean charges of an element differed by 0.01 e in the median, and by about 0.3 e at most, in perchlorates, where our DFT code's match a calculation with all the electrons."}, "notes": ["A Bader charge is not an oxidation state: in a salt it's usually smaller, and in an alloy it also counts how the atoms share the space.", "Our own script averages the atoms' charges, and gives any maximum of the density on a bond between two like atoms of a non-metal or metalloid to those atoms.", "The values leave out spin–orbit coupling.", "The remaining notes are on the crystal's structure and ground state.", "r²SCAN leaves the 4f electron of trivalent Ce at the Fermi level, which can make an insulator a metal. A partly filled 4f shell has several states in r²SCAN, and a calculation can end in one that is up to 0.1 eV per atom above the lowest.", "The gap in r²SCAN+rVV10 is typically 20 to 30% too narrow, by our tests."], "caution": "The crystal's structure or ground state is in some doubt; see the notes after the results.", "values": {"mean_charges_e": {"Ba": 1.53, "Ce": 1.91, "Sn": 1.76, "S": -1.12}, "mean_basin_volumes_Å3": {"Ba": 27.0, "Ce": 18.1, "Sn": 14.2, "S": 29.7}}, "structure": {"cell": {"a": 7.117, "b": 7.283, "c": 12.396, "beta": 124.71}, "sites": [["Ba", "4e", 0.2666, 0.0585, 0.7516], ["Ce", "2a", 0, 0, 0], ["Sn", "2d", 0.5, 0, 0.5], ["S", "4e", 0.1816, 0.0078, 0.2568], ["S", "4e", 0.2508, 0.6979, 0.0397], ["S", "4e", 0.3416, 0.2112, 0.0386]], "relaxed_in": "r²SCAN+rVV10", "starting_structure": "a calculated one from the Alexandria database"}, "ground_state": {"method": "r²SCAN+rVV10", "program": "our DFT code", "energy_above_hull_meV_per_atom": 45, "magnetic_order": "none"}, "notes_on_the_results": {"notes": ["The remaining notes are on the crystal's structure and ground state.", "Its Ce comes out tetravalent, with no moment, which is doubtful in a compound without N, O, F or Cl: in our tests Ce was trivalent in all 30 such compounds that had a gap and a measured structure, though most of their formulas ask for that. So the real crystal, if it exists, may have moments on Ce, and then a narrower gap or none, whatever the method's usual error."]}, "run_times": {"this_property": ["Our DFT code, r²SCAN+rVV10 single point with Bader charges (20 atoms, 72 k-points): 49 s on 16 vCPUs (Intel Xeon)."]}}